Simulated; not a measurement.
{"kind": "the pinning of a ferroelectric domain wall by a point defect", "material": "HfO₂", "phase": "the polar orthorhombic phase (Pca2₁), with its long axis a, its polar and spacer layers of oxygen stacked along b, and its polar axis c. Its non-polar parent is taken as the cubic fluorite", "condition": "on its own relaxed lattice", "wall": "180° wall on (010), with the tetragonal pattern reversed and the polar layers in register, which is locally Pbca", "domains": "B is A under the operation (a,b,−c) about a cation's site of the cubic fluorite. The tetragonal pattern is the oxygen columns' alternating shift along a.", "route": "As the wall moves, the threefold oxygens pass through the cations' plane, into the next tetrahedron along c. A layer that is half switched shears towards the monoclinic phase, and isn't counted as a form of this wall.", "defect": "Al in place of Hf paired with a vacancy of O, with a charge of +1", "site": "at (0, 0, 0) and (0.25, −0.25, 0.25) of the non-polar parent's cell. The oxygen's site has 3 cation neighbours in A and 3 in B", "method": "Plane-wave PAW DFT at 0 K, with no applied field and no zero-point energy, in our DFT code, whose builds are named with the runs below. The main method is r²SCAN+rVV10, on whose forces the structures were relaxed. The periodic cell has 168 sites and two walls, and is 35 Å long. Its vectors are held at the clean cell's, midway through a step. The defect repeats every 7.3 Å along the wall, one to 53 Å², and every energy is for that area. A uniform background balances its charge, with no correction. Its images make a charged sheet, whose field can attract a wall that is more polarisable than a domain. One wall was put at 4 places, 5.0 Å apart. At each, the defect began on its own site, wherever the switching had carried that, and its diffusion wasn't searched. Deep in a domain the defect lies 11.9 Å or more from either wall. Each time DFT relaxed it, the learned potential PET-MAD then relaxed 11 shaken copies, and DFT tried the lowest other forms that it found, and those from the wall's other places, if any. PET-MAD also relaxed up to 22 starts each time with one nearby oxygen moved by about 1 Å. DFT tried up to three low forms from those, and any like forms from the other places, short of a hop, which lowered none of the structures. Switching carries one part of the defect along, and a wall that leaves it behind wasn't calculated. A wall's stated distance leaves out any slide or lean of under a fifth of a step. At its lowest place, the host's moves and any empty site count from a clean cell whose wall lies only about there, which can shift them by 0.1 Å or more. A climbing elastic band joins each place to the next. It began on the clean wall's path, and on another too where PET-MAD found a lower one from other orders of the moving rows. The values in r²SCAN, PBEsol, LDA and HSE06 are single points on the main method's structures, stretched to each one's own lattice, which tend to agree better than separate relaxations would. Our DFT code's energies are on a shifted 2×2×1 k-mesh, at a cutoff of 540 eV (510 in HSE06). Its search for lower electronic states was on for each of those points, which were closed shells, without spin.", "numerical_checks": "For 55 cases in AlN, GaN and ZnO, a cell of 1.5 or 2 times the area, with longer columns, changed 54 bindings by 0.012 eV on average (7% of their mean size, and 0.15 eV at most, though some under 0.04 eV rose by half or more), and one by 0.22 eV, or 46% (GaN's N vacancy with a charge of +3, which took another form in the wider cell). But the barrier through the defect, less the clean wall's, fell in 46 of the 47 that have one, on average by about 100% of its mean size, and in nine enough to change its sign. For three defects in PbTiO₃, at 2.25 times the area, those two changes were 27% and 87%. For six at HfO₂'s Pbca wall, at twice the area, they were 7% and 104%, and for a charged vacancy the second changed sign. At another of HfO₂'s (010) walls three bindings fell by 8 to 38%, most for a charged vacancy that had held the wall partway through a step. So barriers, and such bindings, hold only for the cell that is named. Other walls of fluorites, and the niobates, hadn't been compared so. In 16 cases VASP's bindings on the same structures differed by 4% on average. Three times as many shaken copies changed none of 15 defects in AlN, HfO₂ and PbTiO₃ by over 1 meV, but shakes can miss a lower form altogether. Only fluorites can have had such starts, and the method says if they did. ", "series": ["The 180° wall on (010), with the tetragonal pattern reversed and the polar layers in register, which is locally Pbca, moving so that the threefold oxygens pass through the cations' plane, into the next tetrahedron along c, in HfO₂, on its own relaxed lattice, with a defect at (0, 0, 0) and (0.25, −0.25, 0.25) of the non-polar parent's cell, in a supercell of 168 sites, changing the defect", "The 180° wall on (010), with the tetragonal pattern reversed and the polar layers in register, which is locally Pbca, moving so that the threefold oxygens pass through the cations' plane, into the next tetrahedron along c, with Al in place of a cation paired with a vacancy of O, with a charge of +1, at (0, 0, 0) and (0.25, −0.25, 0.25) of the non-polar parent's cell, in a supercell of 168 sites, changing the crystal"], "lab_check": "No measured wall energy, barrier or binding energy was found for HfO₂ or ZrO₂, so these values are unchecked. Of the first twelve 180° walls calculated in Hf₀.₅Zr₀.₅O₂, the main method's lowest is the one that is locally Pbca, which is the one that has been imaged (PMC8814215). That is a weak test, since earlier calculations agree. A preprint's line scans find more La at two of HfO₂'s walls than in the domains (arXiv:2603.15041), and our mark, set beforehand, was that La paired with a vacancy binds by over 0.05 eV at more than half of the walls. It does so at four of the six that were calculated, one of them by only 0.07 eV, and the other two give no binding, since the vacancy hops. That too is weak, as it tests only a sign, and our rule for telling a hop was settled after those runs.", "frame": "The wall lies in the xy plane, with the domain A above it and B below, and a step moves it upwards, so that B grows. From the non-polar parent, A's cations are shifted against its anions towards +x, and B's towards −x, and at a 90° wall both towards +z as well. A row is a line of atoms along x.", "meanings": "The binding energy is how far the lowest of the wall's places lies below the defect deep in the domain that it prefers. It's about zero or negative for a defect that repels the wall. It's counted from the named site, and another may be far lower even in a domain. The highest climb is the largest rise from any place to a later one as the wall passes, where steps beyond those calculated are taken to have the clean barrier.", "binding_energy_eV": {"r²SCAN+rVV10": -0.003, "r²SCAN": -0.004, "PBEsol": -0.003, "LDA": -0.002, "HSE06": -0.005}, "energy_deep_in_B_less_that_deep_in_A_eV": {"r²SCAN+rVV10": 0.001, "r²SCAN": -0.001, "PBEsol": 0.001, "LDA": 0.002, "HSE06": -0.001}, "clean_wall's_barrier_eV": {"r²SCAN+rVV10": 0.826, "r²SCAN": 0.856, "PBEsol": 0.806, "LDA": 0.84, "HSE06": 0.93}, "barrier_of_the_step_through_the_defect_upwards_and_downwards_eV": {"r²SCAN+rVV10": [1.079, 0.978], "r²SCAN": [1.098, 0.994], "PBEsol": [1.035, 0.933], "LDA": [1.071, 0.961], "HSE06": [1.164, 1.048]}, "highest_climb_to_pass_the_defect_upwards_and_downwards_eV": {"r²SCAN+rVV10": [1.142, 1.141], "r²SCAN": [1.158, 1.159], "PBEsol": [1.082, 1.081], "LDA": [1.117, 1.115], "HSE06": [1.224, 1.225]}, "agreement": "Every method puts the defect's binding energy to the wall within 0.02 of zero. The methods agree on the sign of the barrier of the step through the defect, as the mean of its two directions, less the clean wall's, and span 13% of the largest value. The methods agree on the sign of the highest climb to pass the defect, in the harder direction, less the clean wall's barrier, and span 13% of the largest value.", "as_the_wall_passes": {"states": ["defect deep in A", "wall 8.1 Å below the pair's middle", "top of band 1", "wall 3.1 Å below the pair's middle", "top of band 2", "wall 1.9 Å above the pair's middle", "top of band 3", "wall 6.9 Å above the pair's middle", "defect deep in B"], "energies_eV": {"r²SCAN+rVV10": [0.0, 0.003, 0.915, 0.063, 1.142, 0.163, 1.072, 0.02, 0.001], "r²SCAN": [0.0, 0.004, 0.95, 0.061, 1.158, 0.164, 1.12, 0.022, -0.001], "PBEsol": [0.0, 0.003, 0.881, 0.047, 1.082, 0.149, 1.01, 0.016, 0.001], "LDA": [0.0, 0.002, 0.905, 0.046, 1.117, 0.155, 1.013, 0.013, 0.002], "HSE06": [0.0, 0.004, 1.024, 0.061, 1.224, 0.176, 1.199, 0.023, -0.001]}}, "in_r²SCAN+rVV10": {"clean_wall_energy_mJ_per_m2": -39, "single_domain": {"lattice_Å": {"a": 5.231, "b": 5.018, "c": 5.043}, "change_of_polarisation_as_the_wall_passes_by_Berry_phases_µC_per_cm2": 136.1}, "deep_in_A": {"Al in place of Hf": {"distances_to_the_nearest_counter_ions_Å": [1.83, 1.84, 1.88, 1.89, 2.32, 2.37, 3.01, 3.44], "Bader_charge": 2.59}, "a vacancy of O": {"distances_of_the_nearest_counter_ions_from_the_empty_site_Å": [2.23, 2.29, 2.33, 3.18]}, "from_the_first_part_to_the_second_Å": [0.77, 1.98, -0.96], "furthest_move_of_a_host_atom": "O, by 0.59 Å"}, "deep_in_B": {"Al in place of Hf": {"distances_to_the_nearest_counter_ions_Å": [1.83, 1.84, 1.88, 1.88, 2.33, 2.36, 3.01, 3.44], "Bader_charge": 2.59}, "a vacancy of O": {"distances_of_the_nearest_counter_ions_from_the_empty_site_Å": [2.24, 2.29, 2.32, 3.18]}, "from_the_first_part_to_the_second_Å": [-0.78, 1.97, -0.96], "furthest_move_of_a_host_atom": "O, by 0.59 Å"}, "at_the_lowest_of_the_wall's_places": {"Al in place of Hf": {"distances_to_the_nearest_counter_ions_Å": [1.83, 1.84, 1.88, 1.89, 2.3, 2.4, 3.01, 3.44], "Bader_charge": 2.59}, "a vacancy of O": {"distances_of_the_nearest_counter_ions_from_the_empty_site_Å": [2.23, 2.29, 2.33, 3.2]}, "from_the_first_part_to_the_second_Å": [0.75, 1.99, -0.96], "furthest_move_of_a_host_atom": "O, by 0.59 Å"}}, "from_the_last_filled_level_to_the_first_empty_one_on_the_k-mesh_deep_in_A_deep_in_B_and_at_the_lowest_place_eV": {"about": "The charged sheet bends the bands across this cell, which can narrow these by 1 eV or more, and in a squat cell its images can widen them. So they're neither the crystal's gap nor a lone defect's level.", "r²SCAN+rVV10": [4.08, 4.07, 4.07], "HSE06": [5.15, 5.14, 5.14], "with_the_walls_and_no_defect": {"r²SCAN+rVV10": 5.1, "HSE06": 6.25}}, "structure_in_r²SCAN+rVV10": {"about": "The atoms within 3.9 Å of the first-named part of the defect at the lowest of the wall's places, in Å from it.", "atoms": ["Al 0.000 0.000 0.000", "O 0.820 -0.648 -1.504", "O -1.104 -1.145 0.934", "O 1.231 1.149 0.828", "O -1.379 0.808 -1.012", "O 1.381 -1.501 1.053", "O -1.241 1.439 1.463", "O -1.707 -1.859 -1.632", "Hf -2.416 -0.126 2.380", "Hf 0.103 -2.431 2.383", "Hf 2.515 -0.132 2.308", "Hf -2.402 2.440 0.053", "O 0.744 -0.626 3.295", "Hf 0.081 -2.390 -2.617", "Hf -2.415 -0.077 -2.596", "Hf -2.327 -2.700 0.094", "O 3.387 0.820 -1.013", "Hf 2.543 -0.099 -2.591", "Hf 0.017 2.827 2.356", "O 0.935 -3.419 -1.058", "Hf 2.716 2.531 0.094", "Hf 2.641 -2.791 0.053"]}, "run_times": ["r²SCAN+rVV10 relaxation of the unit cell in our DFT code, with starts or steps proposed by the learned potential PET-MAD, and its Berry phases (12 atoms): 73 s on 8 vCPUs (AMD EPYC).", "r²SCAN+rVV10 relaxations and elastic bands of a clean wall in our DFT code, with starts or steps proposed by the learned potential PET-MAD (84 atoms): 2,595 s on 8 vCPUs (AMD EPYC).", "r²SCAN+rVV10 single points in our DFT code, with a search for lower electronic states, 2 runs (84 to 168 atoms): 558 to 1,245 s each on 8 vCPUs (AMD EPYC).", "r²SCAN+rVV10 relaxations and elastic bands of the clean wall in the defect's cell, in our DFT code, with starts or steps proposed by the learned potential PET-MAD (168 atoms): 2,444 s on 16 vCPUs (AMD EPYC).", "r²SCAN+rVV10 relaxations of the defect with the wall at one place, in our DFT code, with starts or steps proposed by the learned potential PET-MAD, 6 runs (167 atoms): 420 to 467 s each on 8 vCPUs (AMD EPYC).", "r²SCAN+rVV10 relaxations in our DFT code, where the defect's forms at the wall's places differed, from each other's (167 atoms): 1,803 s on 8 vCPUs (AMD EPYC).", "a search by the learned potential PET-MAD for forms of the defect with one anion moved far, and r²SCAN+rVV10 relaxations in our DFT code of any low ones, 6 runs (167 atoms): 185 to 828 s each on 16 vCPUs (AMD EPYC, Intel Xeon).", "r²SCAN+rVV10 elastic bands of one step of the wall, in our DFT code, with starts or steps proposed by the learned potential PET-MAD, 3 runs (167 atoms): 1,785 to 2,596 s each on 8 vCPUs (AMD EPYC).", "r²SCAN relaxation of the unit cell in our DFT code, with starts or steps proposed by the learned potential PET-MAD, and its Berry phases (12 atoms): 61 s on 8 vCPUs (AMD EPYC).", "r²SCAN single points in our DFT code, with a search for lower electronic states (168 atoms): 1,211 s on 8 vCPUs (AMD EPYC).", "PBEsol relaxation of the unit cell in our DFT code, with starts or steps proposed by the learned potential PET-MAD, and its Berry phases (12 atoms): 63 s on 8 vCPUs (AMD EPYC).", "PBEsol single points in our DFT code, with a search for lower electronic states (168 atoms): 417 s on 8 vCPUs (AMD EPYC).", "LDA relaxation of the unit cell in our DFT code, with starts or steps proposed by the learned potential PET-MAD, and its Berry phases (12 atoms): 55 s on 8 vCPUs (AMD EPYC).", "LDA single points in our DFT code, with a search for lower electronic states (168 atoms): 275 s on 8 vCPUs (AMD EPYC).", "HSE06 relaxation of the unit cell in our DFT code, with starts or steps proposed by the learned potential PET-MAD (12 atoms): 63 s on 8 vCPUs (AMD EPYC).", "HSE06 single points in our DFT code, with a search for lower electronic states, 2 runs (167 to 168 atoms): 107 to 186 s each on one H200.", "r²SCAN+rVV10 single points in our DFT code, with a search for lower electronic states (167 atoms): 1,311 s on 16 vCPUs (AMD EPYC).", "r²SCAN single points in our DFT code, with a search for lower electronic states (167 atoms): 1,875 s on 16 vCPUs (AMD EPYC).", "PBEsol single points in our DFT code, with a search for lower electronic states (167 atoms): 308 s on 16 vCPUs (AMD EPYC).", "LDA single points in our DFT code, with a search for lower electronic states (167 atoms): 429 s on 16 vCPUs (AMD EPYC)."]}